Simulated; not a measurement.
{"formula": "HfZr2S6", "space_group": "C2/m", "property": "Bader charges", "method": {"name": "r²SCAN+rVV10, with Bader's analysis of the density", "program": "our DFT code", "known_error": "In our tests on over 100 crystals, our DFT code's and VASP's mean charges of an element differed by 0.01 e in the median, and by about 0.3 e at most, in perchlorates, where our DFT code's match a calculation with all the electrons."}, "notes": ["A Bader charge is not an oxidation state: in a salt it's usually smaller, and in an alloy it also counts how the atoms share the space.", "Our own script averages the atoms' charges, and gives any maximum of the density on a bond between two like atoms of a non-metal or metalloid to those atoms.", "The values leave out spin–orbit coupling.", "The remaining notes are on the crystal's structure and ground state.", "The gap in r²SCAN+rVV10 is typically 20 to 30% too narrow, by our tests."], "structure": {"cell": {"a": 13.339, "b": 3.659, "c": 8.639, "beta": 104.42}, "sites": [["Hf", "2a", 0, 0, 0], ["Zr", "4i", 0.3334, 0, 0.6676], ["S", "4i", 0.0283, 0, 0.3019], ["S", "4i", 0.3045, 0, 0.3626], ["S", "4i", 0.364, 0, 0.9728]], "relaxed_in": "r²SCAN+rVV10", "starting_structure": "a calculated one from the Alexandria database"}, "values": {"mean_charges_e": {"Hf": 2.24, "Zr": 2.19, "S": -1.1}, "mean_basin_volumes_Å3": {"Hf": 12.1, "Zr": 12.2, "S": 27.9}}, "ground_state": {"method": "r²SCAN+rVV10", "program": "our DFT code", "energy_above_hull_meV_per_atom": 1, "magnetic_order": "none"}, "run_times": {"this_property": ["Our DFT code, r²SCAN+rVV10 single point with Bader charges (9 atoms, 200 k-points): 26 s on 4 vCPUs (AMD EPYC)."]}}